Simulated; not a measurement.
{"title": "The resistivity that dilute O adds to NiSi2", "method": "Plane-wave PAW DFT in our DFT code, at 570 eV with a Fermi–Dirac smearing of 0.1 eV. In a small cell of 81 sites, r²SCAN relaxed each defect from one or more shaken starts with no symmetry, and the lowest end was searched for lower electronic and magnetic states in each functional but LAK, which is run without spin, and only where r²SCAN finds no moment. A moment that gains under 0.01 eV is dropped. That form, and up to two within 0.2 eV of it, were then relaxed with their symmetry held in a large cell of 192 sites at the crystal's own lattice, which chose between them. The resistivity is that of a lone defect in the infinite metal, to all orders in the large cell's self-consistent potential (on 3×3×3 k-points), and is averaged over its equivalent sites and orientations. One at.% is one defect for each 100 of the crystal's atoms. PBEsol, RPBE and LAK take the same structure, scaled to their own volume of the crystal. It's the cold, dilute limit, with no phonons, clusters or Kondo effect, and with no spin–orbit coupling unless that is named.", "our tests": "In our r²SCAN tests on about ten symmetric defects in six good metals, a denser mesh or a smearing of 0.04 eV changed the resistivity by at most 2%, and a cell of half the size by at most 4% (or 5% for one very weak scatterer). On 28 impurities' places, about twice as many fresh starts of the same kinds found nothing lower by more than about 0.01 eV, but other kinds of start often did. The functionals' spread is no bound on the error. Every guest between the sites also had a separate search, which began with it in a host atom's place. That found a lower form for about one in twelve, all in compounds, and their records give that form or tell of it. About half of all the guests between the sites also had a wider search in VASP, which led to a form lower than ours for about 4% of them, so some of the rest probably have one too. Where H, B, C, N, O, F, P, S, Cl or Ar stands for a host atom, it was also searched from farther off that site. That found a lower form or pair at about one site in five, as their records say. Other guests had that search only in a few roomy hosts. About 600 of the searched sites also had a wider search in VASP, which led to a still lower form or pair at about 4% of them, so some of the rest probably have one too.", "lab check": "This method passed its lab check on elemental metals. The main method differed from the measured residual resistivities of 67 solutes and vacancies, in 12 elemental metals, by 30% on average, where our limit for passing is 35%. The 6 vacancies were off by a factor of 1.6 on average (5 too high), and the 12 solutes in cobalt by a factor of 1.6 on average (11 too low). The worst was a magnetic solute, too low by a factor of 4.9 in r²SCAN, but within a quarter in three other functionals. The main method differed from 6 less certain values, among them Ru's only two, by a factor of 2.3 on average. We found no measurement for Rh, Ir or a compound.", "host": {"formula": "NiSi2", "structure": "fluorite", "space group": "Fm-3m (225)", "a, b and c in r²SCAN, Å": [5.386, 5.386, 5.386], "note": "By our own energies silicon separates from this compound before it reaches its exact composition. Even beside silicon, Ni would occupy more than 2% of the Si sites at 400 °C in r²SCAN and RPBE, though not in PBEsol, so the real crystal may never be dilute in its defects."}, "defects": [{"defect": "O between the sites", "the added resistivity in the dilute limit, in µΩ·cm per at.%, as a mean over directions": {"r²SCAN": 25.4, "PBEsol": 22.8, "RPBE": 21.0, "LAK": 26.5}, "the methods' range, as % of their mean": 23, "that resistivity from the small cell, in r²SCAN": {"relaxed": 25.1}, "the relaxed defect, in r²SCAN": {"nearest atoms' distances from it, Å (and those of their sites in the perfect crystal)": ["2 Si at 1.67 (1.39)", "1 Ni at 1.89 (1.56)"], "largest move of a host atom, Å": 0.42, "swelling of the crystal at a fixed number of sites, Å³, from the stress": 13.3, "Bader charge, e": -1.66, "host atoms' median Bader charges, e": {"Ni": -0.98, "Si": 0.49}}, "search": {"starts": 4, "of which ended in this form": 4}}, {"defect": "O bound to a vacancy on the Ni site", "the added resistivity in the dilute limit, in µΩ·cm per at.%, as a mean over directions": {"r²SCAN": 35.2, "PBEsol": 30.4, "RPBE": 27.7, "LAK": 37.4}, "the methods' range, as % of their mean": 30, "that resistivity from the small cell, in r²SCAN": {"relaxed": 36.9, "with the host's atoms left on their sites": 31.0}, "the relaxed defect, in r²SCAN": {"nearest atoms' distances from it, Å (and those of their sites in the perfect crystal)": ["2 Si at 1.66 (1.47)"], "largest move of a host atom, Å": 0.28, "distance from the site's middle, Å": 1.32, "swelling of the crystal at a fixed number of sites, Å³, from the stress": 4.4, "Bader charge, e": -1.72, "host atoms' median Bader charges, e": {"Ni": -0.98, "Si": 0.49}}, "search": {"starts": 6, "of which ended in this form": 4, "next lowest ends, in r²SCAN": [{"eV higher, in the small cell": 0.54, "nearest atoms": {"Si": 3}, "shortest distance, Å": 1.71}]}}, {"defect": "O bound to a vacancy on the Si site", "the added resistivity in the dilute limit, in µΩ·cm per at.%, as a mean over directions": {"r²SCAN": 28.6, "PBEsol": 25.6, "RPBE": 23.5, "LAK": 29.8}, "the methods' range, as % of their mean": 23, "that resistivity from the small cell, in r²SCAN": {"relaxed": 28.1, "with the host's atoms left on their sites": 27.9}, "the relaxed defect, in r²SCAN": {"nearest atoms' distances from it, Å (and those of their sites in the perfect crystal)": ["1 Si at 1.63 (1.53)"], "largest move of a host atom, Å": 0.12, "distance from the site's middle, Å": 1.17, "swelling of the crystal at a fixed number of sites, Å³, from the stress": -1.4, "Bader charge, e": -1.44, "host atoms' median Bader charges, e": {"Ni": -0.98, "Si": 0.49}}, "search": {"starts": 6, "of which ended in this form": 4, "next lowest ends, in r²SCAN": [{"eV higher, in the small cell": 2.04, "nearest atoms": {"Si": 1, "Ni": 2}, "shortest distance, Å": 1.62}]}}], "where it sits": {"about": "Each place's energy over the lowest one's, in eV, with any host atom that it replaces returned to the crystal. Vibrations are left out, and this doesn't say how much dissolves. The energies depend on the host's chemical potentials, and are given at the two outer bounds, where one of its own point defects costs nothing. A compound that forms a second phase first can stop an eV or more short of either. A functional is left out if those defects lack it, or if in it they would form by themselves. A place that is lowest at both bounds is lowest at any composition, and otherwise these don't settle it.", "at the bound that is rich in Ni": {"between the sites": {"r²SCAN": 0.02, "PBEsol": 0.0, "RPBE": 0.0}, "bound to a vacancy on the Ni site": {"r²SCAN": 0.42, "PBEsol": 0.4, "RPBE": 0.39}, "bound to a vacancy on the Si site": {"r²SCAN": 0.0, "PBEsol": 0.18, "RPBE": 0.09}}, "at the bound that is rich in Si": {"between the sites": {"r²SCAN": 1.09, "PBEsol": 1.02, "RPBE": 0.92}, "bound to a vacancy on the Ni site": {"r²SCAN": 0.0, "PBEsol": 0.0, "RPBE": 0.0}, "bound to a vacancy on the Si site": {"r²SCAN": 1.83, "PBEsol": 1.91, "RPBE": 1.67}}, "halfway between those": {"between the sites": {"r²SCAN": 0.34, "PBEsol": 0.31, "RPBE": 0.26}, "bound to a vacancy on the Ni site": {"r²SCAN": 0.0, "PBEsol": 0.0, "RPBE": 0.0}, "bound to a vacancy on the Si site": {"r²SCAN": 0.7, "PBEsol": 0.85, "RPBE": 0.68}}}, "series": ["The resistivity of O between the sites in conductors for wiring", "The resistivity of foreign atoms between the sites of NiSi2", "The resistivity of O in place of an atom in conductors for wiring", "The resistivity of foreign atoms on the Ni site of NiSi2", "The resistivity of foreign atoms on the Si site of NiSi2"], "structures, in r²SCAN": {"crystal": {"primitive vectors, Å": [[0.0, 2.6932, 2.6932], [2.6932, 0.0, 2.6932], [2.6932, 2.6932, 0.0]], "atoms, Å": ["Ni 0 0 0", "Si 1.3466 1.3466 1.3466", "Si 4.0397 4.0397 4.0397"], "supercell, in primitive vectors": [[4, 0, 0], [0, 4, 0], [0, 0, 4]]}, "O between the sites": {"place in the crystal, Å": [3.799, 4.281, 2.693], "nearest atoms, from there": ["O 0 0 0", "Si 0.522 -0.522 1.494", "Si 0.522 -0.522 -1.494", "Ni -1.34 1.34 0", "Ni 1.841 -1.841 0", "Si -2.519 -0.171 -1.376", "Si 0.171 2.519 -1.376", "Si -2.519 -0.171 1.376", "Si 0.171 2.519 1.376", "Ni -1.096 -1.56 -2.66", "Ni 1.56 1.096 -2.66", "Ni -1.096 -1.56 2.66", "Ni 1.56 1.096 2.66", "Si 0.292 -2.994 1.343", "Si 2.994 -0.292 1.343", "Si 0.292 -2.994 -1.343", "Si 2.994 -0.292 -1.343", "Si -2.52 2.52 1.435", "Si -2.52 2.52 -1.435", "Si -2.441 -2.921 -1.328", "Si 2.921 2.441 1.328", "Si 2.921 2.441 -1.328", "Si -2.441 -2.921 1.328", "Si 0.231 -0.231 4.065", "Si 0.231 -0.231 -4.065", "Ni -3.809 -1.578 0", "Ni 1.578 3.809 0"]}, "O bound to a vacancy on the Ni site": {"place in the crystal, Å": [0.0, 0.0, 0.0], "nearest atoms, from there": ["O 0.86 0.998 0", "Si -1.221 -1.195 1.341", "Si -1.221 -1.195 -1.341", "Si 1.282 -1.405 -1.331", "Si 1.282 -1.405 1.331", "Si -1.411 1.266 -1.401", "Si -1.411 1.266 1.401", "Si 1.522 1.543 1.422", "Si 1.522 1.543 -1.422", "Ni -2.575 -2.565 0", "Ni 2.641 -0.005 2.638", "Ni 2.641 -0.005 -2.638", "Ni -2.667 2.645 0", "Ni -0.006 2.655 -2.674", "Ni -0.006 2.655 2.674", "Ni 2.707 -2.722 0", "Ni -0.022 -2.736 2.749", "Ni -0.022 -2.736 -2.749", "Ni -2.775 -0.021 -2.789", "Ni -2.775 -0.021 2.789", "Ni 2.89 2.888 0", "Si -1.336 -4.02 1.349", "Si -1.336 -4.02 -1.349", "Si -1.335 4.027 -1.334", "Si -1.335 4.027 1.334", "Si -4.025 -1.335 1.359", "Si -4.025 -1.335 -1.359"]}, "O bound to a vacancy on the Si site": {"place in the crystal, Å": [1.347, 1.347, 1.347], "nearest atoms, from there": ["O 0 1.168 0", "Ni -1.4 -1.378 -1.4", "Ni 1.4 -1.378 1.4", "Ni 1.434 1.332 -1.434", "Ni -1.434 1.332 1.434", "Si 0 -2.586 0", "Si -0.005 -0.025 2.682", "Si -2.682 -0.025 0.005", "Si 2.682 -0.025 -0.005", "Si 0.005 -0.025 -2.682", "Si 0 2.793 0", "Si -2.68 -2.677 -0.006", "Si 0.006 -2.677 2.68", "Si -0.006 -2.677 -2.68", "Si 2.68 -2.677 0.006", "Si 2.683 0.011 2.683", "Si -2.683 0.011 -2.683", "Si -2.698 -0.045 2.698", "Si 2.698 -0.045 -2.698", "Si 2.716 2.692 -0.026", "Si 0.026 2.692 -2.716", "Si -0.026 2.692 2.716", "Si -2.716 2.692 0.026", "Ni 1.334 4.022 1.334", "Ni -1.334 4.022 -1.334", "Ni -1.347 -4.033 1.347", "Ni 1.347 -4.033 -1.347"]}}, "run_times": ["r²SCAN relaxation of the perfect crystal in our DFT code (3 atoms): 9 s on 8 vCPUs (AMD EPYC).", "r²SCAN relaxations from several starts, without symmetry, in our DFT code, 3 runs (81 to 82 atoms): 687 to 1,077 s each on 16 vCPUs (AMD EPYC).", "r²SCAN search for lower electronic states in our DFT code, 3 runs (81 to 82 atoms): 370 to 456 s each on 16 vCPUs (AMD EPYC).", "PBEsol stresses of the perfect crystal, for its volume, in our DFT code (3 atoms): 7 s on 8 vCPUs (AMD EPYC).", "PBEsol search for lower electronic states in our DFT code, 3 runs (81 to 82 atoms): 221 to 239 s each on 16 vCPUs (AMD EPYC).", "RPBE stresses of the perfect crystal, for its volume, in our DFT code (3 atoms): 7 s on 8 vCPUs (AMD EPYC).", "RPBE search for lower electronic states in our DFT code, 3 runs (81 to 82 atoms): 208 to 276 s each on 16 vCPUs (AMD EPYC).", "r²SCAN relaxation in our DFT code, 3 runs (192 to 193 atoms): 241 to 517 s each on 16 vCPUs (AMD EPYC).", "r²SCAN residual resistivity in our DFT code, 8 runs (81 to 193 atoms): 96 to 451 s each on 16 vCPUs (AMD EPYC).", "PBEsol residual resistivity in our DFT code, 3 runs (192 to 193 atoms): 285 to 322 s each on 16 vCPUs (AMD EPYC).", "RPBE residual resistivity in our DFT code, 3 runs (192 to 193 atoms): 237 to 327 s each on 16 vCPUs (AMD EPYC).", "LAK stresses of the perfect crystal, for its volume, in our DFT code (3 atoms): 10 s on 8 vCPUs (AMD EPYC).", "LAK residual resistivity in our DFT code, 3 runs (192 to 193 atoms): 405 to 463 s each on 16 vCPUs (AMD EPYC).", "r²SCAN single point on the perfect supercell in our DFT code, 2 runs (81 to 192 atoms): 11 to 22 s each on 16 vCPUs (AMD EPYC).", "PBEsol single point on the perfect supercell in our DFT code (192 atoms): 18 s on 16 vCPUs (AMD EPYC).", "RPBE single point on the perfect supercell in our DFT code (192 atoms): 20 s on 16 vCPUs (AMD EPYC).", "r²SCAN stresses of the perfect crystal, for its volume, in our DFT code (3 atoms): 10 s on 8 vCPUs (AMD EPYC)."]}